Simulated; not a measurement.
{"formula": "Sc3Rh2Al9", "space_group": "Immm", "property": "orbital make-up of the electronic states", "method": {"name": "r²SCAN, with Löwdin's projections of the states", "program": "our DFT code", "known_error": "In our tests on 61 crystals, our DFT code and VASP agreed within 0.05 eV on a centre and 1 point on a share nine times in ten, but another choice of orbitals often changes a share by 10 to 60% of itself, and typically moves a centre by 0.1 eV, or by 0.3 for an early metal's d and 0.7 for a metal's p."}, "notes": ["Our DFT code projects the states on free atoms' orbitals, made orthogonal by Löwdin's method, and our own script averages over energy, so counts and shares are approximate.", "A shell's centre is the mean energy of the middle 80% of its filled states, over all its element's atoms, and its marks are the means around their 10% and 90% points. Its count includes its share of the bonds, so a formally empty shell has one too.", "Energies are from the Fermi level, and states are counted down to −12 eV, or −17 for Sc 3d and Al 3p. A shell may have gaps between its marks, so its centre is a mean and needn't be a level. Weight in a distant band can pull a mark far out, and the centre too.", "Densities of states are of both spins, and are converged to about 5%, except beside narrow peaks and in dips. Those at the Fermi level are averaged over about 0.1 eV, so beside a steep edge they take in its tail.", "The rest of the states lies in shells that aren't named, such as most elements' outer s, or in no orbital, as between the atoms. Most metals' empty p shells aren't projected on, so their neighbours' counts and shares take in part of that weight.", "The d shell of Sc is wide enough to take in part of the neighbours' states, so its weight in the filled states and at the Fermi level can be too high."], "values": {"filled_shells": {"Sc 3d": {"electrons_per_atom": 1.9, "centre_eV": -1.9, "lower_mark_eV": -5.3, "upper_mark_eV": -0.4}, "Rh 4d": {"electrons_per_atom": 8.5, "centre_eV": -3.08, "lower_mark_eV": -4.8, "upper_mark_eV": -1.4}, "Al 3p": {"electrons_per_atom": 2.3, "centre_eV": -3.46, "lower_mark_eV": -7.3, "upper_mark_eV": -0.9}}, "states_at_the_fermi_level_per_eV_per_atom": 0.24, "mean_states_per_eV_per_atom_in_ranges_from_the_fermi_level": {"−1.5 to 0 eV": 0.47, "−0.3 to 0 eV": 0.29, "0 to 0.3 eV": 0.26, "0 to 1.5 eV": 0.42}, "shares_at_the_fermi_level_percent": {"Al 3p": 36, "Sc 3d": 35, "Rh 4d": 20, "the rest": 10}, "states_at_the_fermi_level_per_eV_per_atom_of_its_element": {"Sc 3d": 0.4, "Rh 4d": 0.34, "Al 3p": 0.14}}, "structure": {"cell": {"a": 4.191, "b": 9.518, "c": 11.822}, "sites": [["Sc", "2a", 0, 0, 0], ["Sc", "4i", 0, 0, 0.2911], ["Rh", "4h", 0, 0.1678, 0.5], ["Al", "2d", 0.5, 0, 0.5], ["Al", "8l", 0, 0.2866, 0.1358], ["Al", "8l", 0, 0.3651, 0.357]], "relaxed_in": "r²SCAN", "starting_structure": "a calculated one from the Alexandria database"}, "ground_state": {"method": "r²SCAN", "program": "our DFT code", "energy_above_hull_meV_per_atom": 84, "magnetic_order": "none"}, "notes_on_the_results": {"notes": ["Within 1.5 eV of the Fermi level the density of states, per eV and atom and averaged over about 0.1 eV, is highest (0.70) at +0.90 eV. Within 1.5 eV of the Fermi level it is lowest (0.22) at +0.35 eV."]}, "run_times": {"this_property": ["Our DFT code, r²SCAN single point with density of states (14 atoms, 9×9×9 k-mesh, 17×17×17 k-mesh for the density of states): 60 s on 16 vCPUs (AMD EPYC)."]}}